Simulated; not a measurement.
{"subject": "a clean grain boundary", "material": "SnO2 (rutile)", "boundary": "(102)[010] symmetric tilt boundary", "method": "Plane-wave PAW DFT in our DFT code, at 0 K, without vibrations or spin–orbit coupling. The cell is a periodic bicrystal of 126 atoms, with two equivalent boundaries about 16 Å apart. r²SCAN relaxed its atoms (to 0.01 eV/Å, from a shaken start in place of the program's test for saddles) and its third vector, with the other two held at r²SCAN's bulk lattice. The boundary's energy is the bicrystal's excess over the perfect crystal, on the same k-points in the plane. The work of separation is the energy to part one boundary into two faces in the same repeat, so it has no plastic work and no larger reconstruction. The faces are as the cut leaves them, and may keep part of the boundary. r²SCAN relaxed the faces on a coarser mesh, and their energy is on the bicrystal's. The values in HSE06 and PBEsol are single points on r²SCAN's structures, scaled evenly to each method's own bulk volume. The bicrystal's mesh has 8 k-points (6 in HSE06), a Gaussian smearing of 0.01 eV is extrapolated to none, and the smooth cutoff's middle is 540 eV in r²SCAN, 510 eV in HSE06 and 510 eV in PBEsol. The search for lower electronic states was on for these energies.", "search": "Potentials only proposed the structures. 3,174 trials, many with annealing, varied the grains' slide and the boundary's number of atoms, in repeats of up to 2 coincidence cells, at the crystal's own composition. Most ran on the learned potential NEP89, and the learned potential PET-MAD ranked the best. The first two searches, which were independent, ended on the same energy. r²SCAN relaxed 3 candidates, and this is the lowest that ended soundly, or the simplest within 0.003 J/m² plus 0.7% of it. The cut is the weakest that the potential found among 61 flat and wavy ones.", "lab_check": "Too few measurements could be compared to pass or fail our energies of oxides' boundaries. The mean error of r²SCAN was 0.83 J/m² for 2 loosely measured polycrystals, MgO and Al₂O₃ (45% of their size). Two or three ordered boundaries stood for each.", "our_tests": "These are of samples from all our crystals. Of 62 boundaries searched again, about three times as long and from other seeds, 4 fell by 3 to 5% in energy and no other by over 1%. In 30, grains 1.7 times as thick changed the energy by 1.3% on average (at most 6.5%), and the excess volume by 0.03 Å (10% of its mean). Relaxing 13 again, with no symmetry and the program's own tolerances and test for saddles, left 12 within 0.5%, while one grain of the other transformed. On six, VASP's r²SCAN was within 3% of our DFT code's in the work of separation, and in the energy within 4%, or 0.003 J/m² for a twin of 0.02.", "doubts": ["Its work of separation is an upper bound, as a larger repeat or a further search may find a weaker cut."], "geometry": {"relation": "The upper grain is the lower one turned by 180° about the boundary's normal.", "disorientation_deg": 37, "lower_grain's_directions": {"x": "[010]", "y": "[-201]"}, "r²SCAN_lattice_constants_A": [4.76, 4.76, 3.201], "in_series": ["symmetric tilt about [010], at 37° (the tilt angle, which is 0° on (001))", "twins by 180° about the boundary's normal"]}, "boundary_energy_J_m2": {"r²SCAN": 1.473, "HSE06": 1.505, "PBEsol": 1.326}, "work_of_separation_J_m2": {"r²SCAN": 2.54, "HSE06": 2.26, "PBEsol": 2.33}, "agreement": "The methods agree on the sign of the boundary's energy, and span 12% of r²SCAN's value. The methods agree on the sign of the work of separation, and span 11% of r²SCAN's value.", "r²SCAN_plain_faces": {"about": "r²SCAN relaxed the perfect crystal's slab, 14 Å thick or more and in its smallest repeat, at the flat cut on this plane that the potential found weakest. Where the grains' planes differ, it's the mean of their two slabs. Those faces may be polar, and then lie far above the reconstructed ones that a real crystal would have. The work to those faces is the work of that cleaving less the boundary's energy.", "work_of_cleaving_the_perfect_crystal_J_m2": 4.93, "work_of_separation_to_those_faces_J_m2": 3.46}, "r²SCAN_form": {"about": "A bond joins unlike atoms within 2.58 Å, so any between like atoms go uncounted. An atom is disturbed if its nearest shells, of twelve or more atoms, lie, as a root mean square, over a tenth of the shortest bond from their places in either grain. A hole's radius is the distance from its middle to the nearest nucleus. Counts are for one boundary.", "excess_volume_A3_per_A2": -0.01, "repeat_in_coincidence_cells": 1, "repeat's_area_A2": 47.8, "the_boundary's_plane_is": "no mirror or glide plane", "disturbed_atoms_per_nm2": 54.4, "net_bonds_missing_per_nm2": 0.0, "bonds_cut_in_separation_per_nm2": 16.7, "shortest_distances_A": {"bicrystal": {"O–O": 2.57, "O–Sn": 1.96, "Sn–Sn": 2.9}, "bulk": {"O–O": 2.61, "O–Sn": 2.06, "Sn–Sn": 3.2}}, "roomiest_hole's_radius_A": {"bicrystal": 2.03, "bulk": 1.9}}, "r²SCAN_sites": {"about": "The 12 most disturbed of the boundary's unlike sites, and then the bulk's.", "columns": ["element", "height_over_the_boundary_A", "in_each_repeat", "bonds", "shortest_bond_A", "mean_bond_A", "voronoi_volume_A3", "bader_charge_e"], "rows": [["O", 0.02, 2, 3, 2.03, 2.09, 13.3, -1.3], ["O", 0.9, 2, 3, 1.99, 2.04, 13.1, -1.27], ["Sn", 0.47, 2, 6, 1.96, 2.09, 9.3, 2.55], ["O", 1.41, 2, 3, 2.07, 2.16, 14.4, -1.3], ["O", 0.67, 2, 3, 2.08, 2.1, 14.0, -1.29], ["Sn", 1.12, 2, 6, 2.03, 2.07, 9.1, 2.62], ["Sn", 1.99, 2, 6, 2.01, 2.06, 9.0, 2.6], ["Sn", 2.47, 2, 6, 2.06, 2.1, 9.4, 2.61], ["O", 1.68, 2, 3, 1.96, 2.02, 12.9, -1.29], ["O", 2.35, 2, 3, 2.03, 2.06, 13.1, -1.31], ["O", 2.19, 2, 3, 2.06, 2.07, 13.7, -1.31], ["O", 3.1, 2, 3, 2.01, 2.05, 13.6, -1.3], ["Sn", "bulk", null, 6, 2.06, 2.06, 9.0, 2.63], ["O", "bulk", null, 3, 2.06, 2.06, 13.6, -1.31]]}, "band_edges_eV": {"about": "The bicrystal's levels are of its sampled k-points alone, which can miss their extremes by tenths of an eV, and a level within about 0.05 eV of an edge can't be told from it. The grains' edges are the perfect crystal's, aligned by the potentials at the atoms in their middles, and where the grains differ, the edge nearer to midgap is taken, and their offset alone narrows the cell's gap. A level beyond its edge, or a gap wider than the crystal's, comes from that sampling or the thin grains, and means only that no level was found in the gap there.", "r²SCAN": {"gap": 1.59, "the_perfect_crystal's_gap": 1.78, "highest_filled_level_over_the_valence_edge": 0.04, "lowest_empty_level_over_the_conduction_edge": -0.15}, "HSE06": {"gap": 2.71, "the_perfect_crystal's_gap": 2.93, "highest_filled_level_over_the_valence_edge": 0.06, "lowest_empty_level_over_the_conduction_edge": -0.17}, "PBEsol": {"gap": 0.79, "the_perfect_crystal's_gap": 0.92, "highest_filled_level_over_the_valence_edge": 0.02, "lowest_empty_level_over_the_conduction_edge": -0.11}}, "r²SCAN_other_forms": [{"repeat_in_coincidence_cells": 1, "boundary_energy_J_m2": 1.511, "excess_volume_A3_per_A2": -0.08}, {"repeat_in_coincidence_cells": 1, "boundary_energy_J_m2": 1.545, "excess_volume_A3_per_A2": -0.14}], "r²SCAN_structure": {"about": "The relaxed bicrystal, in Cartesian Å. One boundary lies at z = 15.91, and the other at about 0.", "cell": [[4.76, 0.0, 0.0], [0.0, 10.043, 0.0], [-2.087, 0.0, 31.827]], "atoms": ["O 0.58 8.63 0.02", "Sn 2.46 7.75 0.47", "O 3.88 6.25 0.67", "O 1.64 1.45 0.90", "Sn 0.02 0.20 1.12", "O 0.75 4.05 1.41", "O 3.19 9.12 1.68", "Sn 2.47 3.00 1.99", "O 1.54 7.08 2.19", "O 3.96 1.68 2.35", "Sn 0.05 5.68 2.47", "O 0.85 9.80 2.99", "O 3.27 4.47 3.10", "Sn 2.36 8.48 3.48", "O 3.90 7.14 3.78", "O 1.56 2.54 3.78", "Sn 0.03 1.22 4.19", "O 0.90 5.34 4.39", "O 3.27 9.93 4.64", "Sn 2.38 4.01 4.94", "O 1.49 8.10 5.27", "O 3.89 2.66 5.38", "Sn 0.00 6.74 5.62", "O 0.90 0.84 6.02", "O 3.28 5.41 6.13", "Sn 2.39 9.53 6.46", "O 1.48 3.62 6.75", "O 3.86 8.15 6.87", "Sn 0.00 2.27 7.22", "O 0.90 6.37 7.47", "O 3.28 0.90 7.66", "Sn 2.38 5.02 7.96", "O 1.48 9.14 8.26", "O 3.86 3.68 8.44", "Sn 0.00 7.77 8.69", "O 0.90 1.89 9.04", "O 3.28 6.42 9.16", "Sn 2.37 0.51 9.46", "O 1.47 4.64 9.78", "O 3.86 9.20 9.90", "Sn 0.00 3.31 10.29", "O 0.87 7.38 10.53", "O 3.27 1.94 10.65", "Sn 2.38 6.03 10.97", "O 1.49 0.12 11.27", "O 3.86 4.70 11.52", "Sn -0.03 8.82 11.72", "O 3.20 7.50 12.13", "O 0.86 2.90 12.14", "Sn 2.40 1.56 12.43", "O 1.49 5.57 12.81", "O -0.85 0.25 12.92", "Sn -0.05 4.36 13.44", "O 0.80 8.36 13.57", "O 3.22 2.97 13.72", "Sn 2.29 7.04 13.93", "O 1.57 0.93 14.24", "O -0.75 6.00 14.50", "Sn -0.02 9.84 14.79", "O 3.12 8.59 15.01", "O 0.88 3.80 15.24", "Sn 2.30 2.29 15.44", "O -0.58 1.41 15.89", "O 1.92 6.43 15.94", "Sn -0.97 7.32 16.39", "O 0.45 8.82 16.58", "O 2.97 3.57 16.81", "Sn 1.36 4.82 17.03", "O 2.09 0.97 17.33", "O -0.24 5.95 17.59", "Sn -0.95 2.02 17.90", "O 2.88 7.99 18.11", "O 0.54 3.34 18.26", "Sn 1.39 9.38 18.39", "O 2.18 5.27 18.90", "O -0.16 0.55 19.02", "Sn -1.06 6.58 19.39", "O 0.48 7.92 19.69", "O 2.90 2.48 19.70", "Sn 1.37 3.80 20.10", "O 2.24 9.72 20.30", "O -0.15 5.14 20.55", "Sn -1.04 1.01 20.85", "O 2.82 6.96 21.18", "O 0.46 2.36 21.30", "Sn 1.33 8.33 21.54", "O 2.23 4.18 21.93", "O -0.14 9.66 22.05", "Sn -1.03 5.53 22.37", "O 2.82 1.40 22.67", "O 0.43 6.91 22.79", "Sn 1.34 2.75 23.14", "O 2.24 8.70 23.39", "O -0.14 4.12 23.57", "Sn -1.04 0.00 23.87", "O 2.81 5.92 24.17", "O 0.44 1.35 24.36", "Sn 1.34 7.29 24.61", "O 2.24 3.13 24.96", "O -0.14 8.64 25.08", "Sn -1.06 4.51 25.37", "O 2.81 0.39 25.69", "O 0.44 5.86 25.81", "Sn 1.34 1.72 26.20", "O 2.21 7.68 26.44", "O -0.15 3.08 26.56", "Sn -1.04 9.03 26.89", "O 2.82 4.91 27.19", "O 0.43 0.32 27.44", "Sn 1.31 6.24 27.64", "O -0.23 7.57 28.05", "O 2.20 2.12 28.05", "Sn -1.03 3.46 28.35", "O 2.83 9.49 28.72", "O 0.49 4.78 28.84", "Sn 1.29 0.66 29.35", "O 2.13 6.70 29.48", "O -0.21 2.06 29.63", "Sn -1.13 8.02 29.84", "O -1.85 4.10 30.15", "O 0.58 9.07 30.41", "Sn 1.32 5.22 30.71", "O -0.30 6.47 30.93", "O 2.22 1.23 31.16", "Sn -1.12 2.73 31.35", "O 0.75 3.61 31.80"]}, "run_times": ["search for the boundary's low forms, on the learned potential NEP89 (in LAMMPS) and the learned potential PET-MAD, 4 runs: 1,318 to 1,694 s each on 16 vCPUs (AMD EPYC).", "r²SCAN relaxation of the bulk, in our DFT code (6 atoms): 7 s on 16 vCPUs (AMD EPYC).", "r²SCAN relaxation of one form of the boundary, with single points of it and of the perfect crystal, in our DFT code, 3 runs (126 atoms): 134 to 619 s each on 16 vCPUs (AMD EPYC, Intel Xeon).", "r²SCAN single points of the bicrystal and the perfect crystal, in our DFT code, 3 runs (126 atoms): 221 to 476 s each on 16 vCPUs (AMD EPYC, Intel Xeon).", "search for the weakest cut, on the learned potential PET-MAD (126 atoms): 160 s on 16 vCPUs (Intel Xeon).", "r²SCAN relaxation and single point of the cleaved cell, in our DFT code, 2 runs (60 to 126 atoms): 216 to 312 s each on 16 vCPUs (Intel Xeon).", "HSE06 relaxation of the bulk, in our DFT code (6 atoms): 44 s on 16 vCPUs (AMD EPYC).", "HSE06 single points of the bicrystal and the perfect crystal, in our DFT code (126 atoms): 62 s on one H100.", "HSE06 single point of the cleaved cell, in our DFT code (126 atoms): 56 s on one H100.", "PBEsol relaxation of the bulk, in our DFT code (6 atoms): 8 s on 16 vCPUs (AMD EPYC).", "PBEsol single points of the bicrystal and the perfect crystal, in our DFT code (126 atoms): 1,006 s on 16 vCPUs (Intel Xeon).", "PBEsol single point of the cleaved cell, in our DFT code (126 atoms): 275 s on 16 vCPUs (Intel Xeon).", "search for the perfect crystal's weakest flat cut, on the learned potential PET-MAD (60 atoms): 54 s on 8 vCPUs (AMD EPYC)."]}